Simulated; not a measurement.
{"formula": "GaAl3O6", "space_group": "R-3", "property": "point defect", "of": {"defect": "O vacancy", "site": ["O", "18f", 0.0011, 0.3114, 0.1259]}, "method": {"name": "DD-RSH-CAM supercell at one k-point, with the atoms held where r²SCAN left them after a search in PBEsol, and corrected for its size", "program": "VASP 6.6.1, with our DFT code for the band gap and the permittivities, and pydefect 0.10.1 for the correction", "known_error": "Seven anion vacancies' levels were 0.2 eV from measured ones on average."}, "notes": ["In our tests on nine oxides of Zn, Cd or main-group metals, DD-RSH-CAM's gap was always wider than the measured one, by 0.7 eV on average. So this gap may be too wide, and levels may lie nearer one edge or both than is given.", "The remaining notes are on the crystal's structure and ground state.", "The gap in r²SCAN is typically 20 to 30% too narrow, by our tests."], "caution": "Some of these results are doubtful; see the notes after them.", "structure": {"cell": {"a": 4.816, "c": 26.233}, "sites": [["Ga", "6c", 0, 0, 0.0722], ["Al", "6c", 0, 0, 0.1751], ["Al", "6c", 0, 0, 0.3246], ["Al", "6c", 0, 0, 0.4272], ["O", "18f", 0.0011, 0.3114, 0.1259], ["O", "18f", 0.0115, 0.7051, 0.3746]], "relaxed_in": "r²SCAN", "starting_structure": "an ordered model of a disordered alloy, made by putting other elements into a structure from the Materials Project or the Crystallography Open Database and relaxing it with the learned potential PET-OMat"}, "values": {"host_band_gap_eV": 8.72, "stable_charges": [2, 1, 0], "further_charges_may_be_stable": true, "transition_levels": [{"charges": "+2/+1", "above_valence_band_eV": 4.89, "below_conduction_band_eV": 3.83}, {"charges": "+1/0", "above_valence_band_eV": 5.3, "below_conduction_band_eV": 3.42}]}, "ground_state": {"method": "r²SCAN", "program": "our DFT code", "energy_above_hull_meV_per_atom": 13, "magnetic_order": "none"}, "notes_on_the_results": {"notes": ["Charges from +2 to 0 were calculated, in a supercell of 80 atoms whose images lie 9.6 Å apart. There, at one mean-value k-point, away from Γ, VASP relaxed seven defect structures with PBEsol, and then, with r²SCAN, the best at each charge that the defect held. A relaxation stops, often at its first step in the second functional, once it is predicted to gain under 4 meV more in the first or 8 meV in the second, and that gain is counted. One that runs out of steps may have up to 50 meV left. The size correction (after Kumagai and Oba) uses a static permittivity of 10.0 to 12.8 by axis. Of two sites it is on the one that is lowest at a charge of +2, by 0.15 eV in PBEsol. Its other charges were started only there, and on another site its levels may differ.", "VASP then ran DD-RSH-CAM on three of the defect's structures and on the perfect cell, with the atoms held. Those are the states that were stable in r²SCAN or might become so, and the hybrid hasn't tested any other charge. The valence-band top is the perfect cell's highest level, moved by r²SCAN's step from its k-point to the true top, and the gap of 8.7 eV is DD-RSH-CAM's by our DFT code. DD-RSH-CAM's share of exact exchange falls from 100% at short range to 30% at long range, which is the inverse of the crystal's electronic permittivity, and is half way between at 0.3 Å.", "As the Fermi level rises through the gap, the defect's charge seems to go from +2 to +1, then 0. (+2/+1) lies 4.89 eV above the valence-band top and 3.83 eV below the conduction-band bottom. (+1/0) lies 5.30 eV above the valence-band top and 3.42 eV below the conduction-band bottom. No negative state was found to be stable in the gap.", "Counting from the valence-band top, the study from r²SCAN's energies, in HSE06's gap of 6.9 eV, has (+2/+1) at 3.60 eV; (+1/0) at 4.05 eV. That puts (+2/+1) 3.29 eV and (+1/0) 2.83 eV below HSE06's conduction-band bottom.", "At a charge of +2, its 3 nearest Al (at first 1.86 to 1.98 Å away) move about 0.3 Å outwards, and its nearest Ga (at first 2.06 Å away) moves about 0.15 Å outwards. At a charge of +1, with one unpaired electron and 67% of the atoms' spin on one Ga, two Al and five O, its 3 nearest Al (at first 1.86 to 1.98 Å away) move about 0.15 Å outwards, and its nearest Ga (at first 2.06 Å away) moves by under 0.05 Å on average. At a charge of 0, its 3 nearest Al (at first 1.86 to 1.98 Å away) move by under 0.05 Å on average, and its nearest Ga (at first 2.06 Å away) moves about 0.2 Å inwards.", "No run was made at a negative charge, since the search stops where PBEsol shows no level of the defect's own for more electrons, so such a state isn't ruled out.", "The study in r²SCAN has these doubts, which the hybrid hasn't tested. A separate search, for the crystal's neutral vacancies, which our DFT code relaxed from a learned potential's guesses, found this defect lower, with a formation energy at the valence-band top of 2.77 eV at a charge of 0, though perhaps on another site. So a stable charge or a level may be missing or wrong here."]}, "run_times": {"this_property": ["Our DFT code, r²SCAN DFPT permittivity and Born charges with their ground state (20 atoms, 50 k-points, 50-point k-mesh for the density and further k-points of its own for the field's response): 8 s on 16 vCPUs (AMD EPYC).", "Our DFT code, RPA@r²SCAN dielectric matrix at one q-point with its ground state (20 atoms, 4 k-points, 733 empty bands, 150 eV screening cutoff): 6 s on 16 vCPUs (AMD EPYC).", "Our DFT code, DD-RSH-CAM single point (20 atoms, 32 k-points): 18 s on 16 vCPUs (AMD EPYC).", "Our DFT code, DD-RSH-CAM's screened stand-in single point with band energies (20 atoms, 32 k-points, bands at 1 k-point): 27 s on 16 vCPUs (AMD EPYC).", "Our DFT code, r²SCAN single point (20 atoms, 50 k-points): 4 s on 4 vCPUs (AMD EPYC 9R45).", "Our DFT code, HSE06 single point with band energies (20 atoms, 32 k-points, bands at 1 k-point): 32 s on 16 vCPUs (AMD EPYC).", "Our DFT code, r²SCAN single point with band energies (20 atoms, 108 k-points, bands at 4 k-points): 10 s on 4 vCPUs (AMD EPYC).", "Our DFT code, r²SCAN DFPT Γ-point phonons, permittivity and Born charges with their ground state (20 atoms, 50 k-points, 50-point k-mesh for the density and further k-points of its own for the field's response): 23 s on 16 vCPUs (AMD EPYC).", "pydefect, finite-size charge corrections, 9 runs: 2 s each on 4 vCPUs, summing to 18 s.", "Its runs, timed or not, include those on the perfect crystal, and the semilocal search for the defect's structures."]}}